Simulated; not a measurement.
{"formula": "Ca2Rh5AlP2", "space_group": "P4/mbm", "property": "Bader charges", "method": {"name": "r²SCAN, with Bader's analysis of the density", "program": "our DFT code", "known_error": "In our tests on over 100 crystals, our DFT code's and VASP's mean charges of an element differed by 0.01 e in the median, and by about 0.3 e at most, in perchlorates, where our DFT code's match a calculation with all the electrons."}, "notes": ["Sites are numbered by element in the order of the structure's list, and are given only where an element's atoms differ by 0.05 e or more.", "A Bader charge is not an oxidation state: in a salt it's usually smaller, and in an alloy it also counts how the atoms share the space.", "Our own script averages the atoms' charges, and gives any maximum of the density on a bond between two like atoms of a non-metal or metalloid to those atoms.", "Electrons between the atoms, as in an electride, count as an atom's unless the density has a maximum there."], "values": {"mean_charges_e": {"Ca": 1.34, "Rh": -0.69, "Al": 1.29, "P": -0.26}, "charges_of_unlike_sites_e": {"Rh1": -0.37, "Rh2": -0.77}, "mean_basin_volumes_Å3": {"Ca": 11.6, "Rh": 19.3, "Al": 10.3, "P": 13.1}}, "structure": {"cell": {"a": 9.686, "c": 3.335}, "sites": [["Ca", "4g", 0.1737, 0.6737, 0], ["Rh", "2c", 0, 0.5, 0.5], ["Rh", "8j", 0.0697, 0.2146, 0.5], ["Al", "2a", 0, 0, 0], ["P", "4g", 0.374, 0.874, 0]], "relaxed_in": "r²SCAN", "starting_structure": "a calculated one from the Alexandria database"}, "ground_state": {"method": "r²SCAN", "program": "our DFT code", "energy_above_hull_meV_per_atom": 75, "magnetic_order": "none"}, "run_times": {"this_property": ["Our DFT code, r²SCAN single point with Bader charges (20 atoms, 288 k-points): 26 s on 16 vCPUs (Intel Xeon)."]}}